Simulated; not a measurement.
{"formula": "CdTe", "space_group": "F-43m", "property": "a first look at the phonon spectrum and its stability", "method": {"name": "harmonic phonons in a learned potential, starting from the crystal as relaxed in r²SCAN+rVV10", "program": "the learned potential PET-MAD", "settings": {"potential": "PET-MAD"}, "run_in": "PET-MAD", "by_quantity": ["standard entropy: PET-MAD, harmonic, on a structure that the potential relaxed and DFT didn't, at 298 K", "heat capacity: PET-MAD, harmonic, at constant volume, on a structure that the potential relaxed and DFT didn't, at 298 K", "highest phonon at Γ without LO–TO splitting: PET-MAD, harmonic, on a structure that the potential relaxed and DFT didn't"], "in_general": "The potential, and not DFT, relaxes the crystal. Force constants come from moving each atom in a supercell. A potential has no electric fields or spins, so the LO–TO splitting is missing. In PET-MAD, 14 of 217 non-magnetic crystals known at room temperature have imaginary modes, and nine in ten of the stable ones' entropies lie within 8% of measured ones (CRC Handbook; Robie and Hemingway, 1995). The potential gives the forces, and no DFT is run. Our own scripts relax the crystal, and find the force constants and frequencies at the calculated wavevectors. phonopy interpolates, and the scripts sum over its modes."}, "notes": ["Harmonic phonons in the learned potential PET-MAD, which learned r²SCAN, from moving each atom in a supercell at least 22 Å across. The potential itself relaxed the crystal, to 35.19 Å³ per atom, and every value here is for that structure, which DFT didn't relax. The potential has no electric fields, so a polar insulator's LO–TO splitting is missing, and the top of its spectrum may be too low.", "Dispersion: every mode's frequency in cm⁻¹ along three lines from Γ, in the reciprocal axes of the conventional cell, up to the wave that doubles the primitive cell. A point with * is interpolated."], "values": {"has_no_imaginary_phonon_by_a_learned_potential": true, "lowest_optical_phonon_at_Γ_(negative_if_imaginary)_by_a_learned_potential_in_cm⁻¹": 132, "highest_phonon_at_Γ_without_the_LO_shift_by_a_learned_potential_in_cm⁻¹": 132, "lowest_phonon_among_the_waves_that_double_the_cell_(negative_if_imaginary)_by_a_learned_potential_in_cm⁻¹": 18, "most_imaginary_phonon_(negative_or_0_if_there_is_none)_by_a_learned_potential_in_cm⁻¹": 0, "top_of_the_phonon_spectrum_by_a_learned_potential_in_cm⁻¹": 160, "mean_phonon_frequency_by_a_learned_potential_in_cm⁻¹": 94, "ratio_of_the_lowest_phonon_gap's_upper_edge_to_its_lower_(1_if_there_is_no_gap)_by_a_learned_potential": 1, "zero-point_energy_by_a_learned_potential_in_meV_per_atom": 17.5, "vibrational_entropy_at_298_K_by_a_learned_potential_in_J/(K·mol_of_atoms)": 50.1, "harmonic_heat_capacity_at_298_K_by_a_learned_potential_in_J/(K·mol_of_atoms)": 24.4}, "structure": {"cell": {"a": 6.52}, "sites": [["Cd", "4a", 0, 0, 0], ["Te", "4c", 0.25, 0.25, 0.25]], "relaxed_in": "r²SCAN+rVV10", "starting_structure": "a measured one from the Crystallography Open Database"}, "notes_on_the_results": {"notes": ["Stability: no mode is imaginary at the wavevectors that were calculated, and the interpolation finds none between them, though it can miss a weak instability to a uniform strain.", "At Γ the optical modes are at 132 (×3) cm⁻¹. The whole spectrum's top is 160 cm⁻¹.", "On the zone's boundary, where a wave doubles the cell, the lowest mode at each point is 18 cm⁻¹ at L and 26 cm⁻¹ at X. The softest has 54% of its kinetic energy on Cd and 46% on Te, and moves the atoms mostly across the wavevector. Cd moves furthest.", "The spectrum has no gap wider than 6 cm⁻¹.", "The mean frequency is 94 cm⁻¹. By element it is 88 for Cd and 101 for Te. At 298 K the root-mean-square displacement along one axis is 0.187 Å for Cd and 0.158 Å for Te.", "The zero-point energy is 17.5 meV per atom, and the vibrational free energy, with it, is −76 meV per atom at 298 K, −263 at 600 K and −570 at 1000 K. At 298 K the entropy is 50.1 and the heat capacity at constant volume 24.4 J/(K·mol of atoms), which is 98% of 3R. These leave out anharmonicity, thermal expansion and any part of the electrons or spins.", "Along (ζ, 0, 0), ζ = 0: 0 (×3), 132 (×3); ζ = 1/4*: 22 (×2), 32, 134 (×2), 149; ζ = 1/2: 26 (×2), 67, 135 (×2), 152; ζ = 3/4*: 26 (×2), 98, 138 (×2), 141; ζ = 1: 26 (×2), 122, 123, 139 (×2).", "Along (ζ, ζ, 0), ζ = 0: as above; ζ = 1/4: 15, 27, 50, 132, 134, 159; ζ = 1/2: 24, 44, 86, 134 (×2), 147; ζ = 3/4: 27, 44, 112, 123, 138, 144; ζ = 1: 26 (×2), 122, 123, 139 (×2).", "Along (ζ, ζ, ζ), ζ = 0: as above; ζ = 1/8*: 15 (×2), 33, 133 (×2), 149; ζ = 1/4*: 20 (×2), 64, 135 (×2), 157; ζ = 3/8*: 17 (×2), 95, 135 (×2), 143; ζ = 1/2: 18 (×2), 107, 135 (×2), 139."]}, "run_times": {"this_calculation": ["The learned potential PET-MAD, relaxation, and finite-displacement phonons in a supercell (256 atoms, 12 displacements): 18 s on 4 vCPUs (AMD EPYC).", "phonopy, phonon spectrum and thermal properties from given force constants (2 atoms): 1 s on 4 vCPUs (Intel Xeon).", "phonopy, phonon dispersion from given force constants (2 atoms): 1 s on 4 vCPUs (Intel Xeon).", "Together these used 80 vCPU-seconds."]}}